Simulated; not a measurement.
{"formula": "Ca4GeN4", "space_group": "P2_1/c", "property": "point defect", "of": {"defect": "interstitial Ge"}, "method": {"name": "HSE06 supercell at one k-point, with the atoms held where r²SCAN left them after a search in PBEsol, and corrected for its size", "program": "VASP 6.6.1, with our DFT code for the band gap and the permittivities, and pydefect 0.10.1 for the correction"}, "notes": ["Charges from +4 to −2 were calculated, in a supercell of 72 atoms whose images lie 11.0 Å apart. There, at one mean-value k-point, away from Γ, VASP relaxed 28 defect structures with PBEsol, and then, with r²SCAN, the best at each charge that the defect held. A relaxation stops, often at its first step in the second functional, once it is predicted to gain under 4 meV more in the first or 8 meV in the second, and that gain is counted. One that runs out of steps may have up to 50 meV left. The size correction (after Kumagai and Oba) uses a static permittivity of 13.9 to 17.0 by axis.", "Each charge's spin was chosen at a k-point that splits degenerate levels, and in PBEsol unless another came close there, so a higher one may be the true one. Only its likeliest places were calculated, so a lower one may have been missed. Only the nearest neighbours are listed, so longer bonds may be left out.", "The remaining notes are on the crystal's structure and ground state.", "The gap in r²SCAN is typically 20 to 30% too narrow, by our tests."], "caution": "Some of these results are doubtful; see the notes after them.", "values": {"host_band_gap_eV": 2.46, "stable_charges": null, "transition_levels": [{"charges": "+4/+2", "above_valence_band_eV": null, "below_conduction_band_eV": null}, {"charges": "+2/0", "above_valence_band_eV": 1.58, "below_conduction_band_eV": 0.87}, {"charges": "0/-1", "above_valence_band_eV": 1.92, "below_conduction_band_eV": 0.54}, {"charges": "-1/-2", "above_valence_band_eV": 2.34, "below_conduction_band_eV": 0.11}]}, "structure": {"cell": {"a": 9.232, "b": 6.027, "c": 11.107, "beta": 116.35}, "sites": [["Ca", "4e", 0.0476, 0.0766, 0.3793], ["Ca", "4e", 0.155, 0.0837, 0.1547], ["Ca", "4e", 0.3533, 0.656, 0.2303], ["Ca", "4e", 0.4222, 0.2443, 0.4557], ["Ge", "4e", 0.2304, 0.6405, 0.4473], ["N", "4e", 0.0884, 0.7466, 0.5144], ["N", "4e", 0.1643, 0.0846, 0.8135], ["N", "4e", 0.3024, 0.612, 0.8839], ["N", "4e", 0.4036, 0.5188, 0.6096]], "relaxed_in": "r²SCAN", "starting_structure": "a measured one from the Crystallography Open Database"}, "ground_state": {"method": "r²SCAN", "program": "our DFT code", "energy_above_hull_meV_per_atom": 0, "magnetic_order": "none"}, "notes_on_the_results": {"notes": ["VASP then ran HSE06 on seven of the defect's structures and on the perfect cell, with the atoms held. Those are the states that were stable in r²SCAN or might become so, and the hybrid hasn't tested any other charge. The valence-band top is the perfect cell's highest level, moved by r²SCAN's step from its k-point to the true top, and the gap of 2.5 eV is HSE06's by our DFT code.", "The study in r²SCAN has these doubts. At a charge of +4, but for the move of the valence-band top to HSE06's, holes are bound hardly more deeply than in the perfect crystal, if at all, and may lie on the host. So that charge isn't counted. Whether a charge more positive than +2 is stable isn't known, since that turns on an energy that this method can't give. The hybrid ran only on its structures, so a level beside a charge of +4 isn't settled here either.", "As the Fermi level rises through the gap, the defect's charge seems to go from +4 to +2, then 0, then −1, then −2. (+4/+2) isn't settled, and came out 0.58 eV above the valence-band top and 1.88 eV below the conduction-band bottom. It takes more than one electron at once (negative U), and there the charge +3 lies 0.15 eV higher. (+2/0) lies 1.58 eV above the valence-band top and 0.87 eV below the conduction-band bottom. It takes more than one electron at once (negative U), and there the charge +1 lies 0.17 eV higher. (0/−1) lies 1.92 eV above the valence-band top and 0.54 eV below the conduction-band bottom. (−1/−2) lies 2.34 eV above the valence-band top and 0.11 eV below the conduction-band bottom.", "Counting from the valence-band top, the study from r²SCAN's energies, in the same gap, has (+4/+2) at 0.60 eV; (+2/0) at 1.52 eV; (0/−1) at 1.84 eV; (−1/−2) at 2.36 eV. Not all of that study's levels are settled.", "At a charge of +2, it has 3 N at 2.00 to 2.08 Å, and one Ca atom has moved 0.9 Å away from it. At a charge of 0, with two unpaired electrons and 54% of the atoms' spin on one Ge, it has 1 N at 1.89 Å, and one Ca atom has moved 0.7 Å away from it. At a charge of +4, it has 3 N at 1.81 to 1.86 Å, and one Ca atom has moved 1.7 Å away from it. At a charge of −1, with one unpaired electron and 65% of the atoms' spin on one Ge and one N, it has 1 N at 1.90 Å, and one N atom has moved 1.8 Å away from it. At a charge of −2, it has 1 N at 2.01 Å, and one N atom has moved 1.9 Å away from it.", "That near the conduction-band bottom, and at so high a charge, (−1/−2) may not lie in the gap at all, given the error of the correction for the cell's size.", "HSE06 often makes so wide a gap too narrow, by a few tenths of an eV or, in the widest, by over 2 eV, so levels may lie further from one edge or both than is given, and one just inside the true gap may be missed."], "on_the_method": {"known_error": "This sort of defect wasn't checked systematically, but donors' levels deeper than 0.1 eV were 0.3 eV from measured ones on average, and anion vacancies' 0.5 eV."}}, "run_times": {"this_property": ["Our DFT code, r²SCAN single point (36 atoms, 16 k-points): 25 s on 4 vCPUs (Intel Xeon 6975P-C).", "Our DFT code, HSE06 single point (36 atoms, 16 k-points): 2.5 min on 32 vCPUs (Intel Xeon).", "Our DFT code, r²SCAN single point with band energies (36 atoms, 50 k-points, bands at 4 k-points): 47 s on 4 vCPUs (Intel Xeon 6975P-C).", "Our DFT code, r²SCAN DFPT Γ-point phonons, permittivity and Born charges with their ground state (36 atoms, 36 k-points, further k-points of its own for the field's response): 10 s on one H100 GPU.", "pydefect, finite-size charge corrections, 33 runs: 2 to 3 s each on 4 vCPUs (AMD EPYC), summing to 82 s.", "Its runs, timed or not, include those on the perfect crystal, and the semilocal search for the defect's structures."]}}